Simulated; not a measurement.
{"subject": "A step of wet etching: the Ti–O bond of Ti(OH)F₂–OTi(OH)₃, attacked in water by HF₂⁻, with 3 further water molecules", "context": "The cluster is a free molecule that stands for one site of TiO₂, with no lattice to hold it. A metal starts with at most four neighbours here, fewer than it has in many solids, and so may react far more easily than its film. Its levels include its uptake of water, which is taken to be fast, so they aren't like for like with a nonmetal's. It can take up only the case's own few waters, which it shares with any second metal, so it may still have too few. The etchant is met in buffered and dilute HF. Clusters and etchants are crossed systematically, so this needn't be a workable etch, and one step's rate isn't a film's etch rate.", "cluster_smiles": "[OH][Ti]([OH])([OH])[O:2][Ti:1]([OH])([F])[F]", "etchant_smiles": "[F-:3].F", "numbered_atoms": "1 is the centre, 2 leaves it, and 3 or an atom like it attacks. Protons on N, O, S and halogens are free to move, so the names are of the starting forms.", "total_charge": -1, "method": {"search": "A learned potential (OrbMol-v2), with a correction for the solvent that we fitted to DFT, searched at random for the complexes, intermediates and saddles, with protons passing directly or by way of the other molecules. It kept only paths on which the named etchant breaks the named bond, though a water may bind the centre too, and which leave the cluster's other bonds whole. So an attack by another of the molecules, on another bond or on a capping group may be faster. It also left out structures with a further bridge to a metal, which can be much lower. Most of that search ran on a quicker network that we taught to copy the potential, which then refined the lowest. A second search tried more of the waters on each metal, and other ways of sharing them and their protons, at the minima and saddles of the likelier paths, and a third did so again at those that then seemed to decide the barrier. DFT converged those that seemed clearly lower, and ωB97M-V chose among them. B3LYP-D4 binds each of a metal's ligands about 10 kJ/mol more weakly than ωB97M-V. That, and its liking for H₃O⁺, were then allowed for in choosing those forms, the paths and the side wells. All structures are closed shells, so no path by way of radicals, or of the solid's own electrons and holes, was searched.", "structures_and_vibrations": "B3LYP-D4 in PySCF, in a C-PCM continuum of water with SMD's radii (but at least 2 Å for metals), then converged the lowest candidates, followed each saddle downhill to both its ends by relaxations in short steps, and gave the vibrations, by differences of its forces. Its basis is def2-SVP on H to F, and def2-TZVP on heavier atoms without the main groups' f functions, with diffuse functions on N, chalcogens and halogens. Every structure, vibration and energy here is from DFT or beyond. ", "energies": "Final energies are single points by PySCF, in the def2-TZVPD basis with density fitting, in SMD's continuum of water at 25 °C, with SMD18's radii for Br and I and at least 2 Å for each metal. Elements past Kr have def2's scalar-relativistic core potentials, and there is no other relativity, no spin–orbit coupling and no counterpoise correction. The second continuum is C-PCM, with 1.2 times the van der Waals radii (1.32 Å for H, and at least 2.4 Å for metals) and no surface tensions. The values in a vacuum are on the same structures. There most ions with two or more negative charges don't bind their last electrons, which only the basis holds in. CCSD(T) is a composite estimate of its basis limit in a vacuum, with ωB97M-V's solvation energy added: Hartree–Fock in quadruple zeta, MP2's correlation extrapolated from triple and quadruple zeta (both by PySCF), and Psi4's DLPNO-CCSD(T) less its local MP2 in triple zeta, with its normal cut-offs, but for a tight one on pairs and looser ones on triples. The bases are jun-cc-pV(n+d)Z for H, B to F and Al to Cl, cc-pwCVnZ for the d block, and aug-cc-pwCVnZ less its highest diffuse shell for the heavier p block, with core potentials from Cu on. The d block's outer cores and the heavier p block's d shells are correlated, and other cores are frozen. On 14 small reactions of ours, the local approximation was 0.014 eV (0.6% of their mean size) from canonical CCSD(T) on average, and at most 0.04 eV (3%), and bound every complex a little too weakly.", "charges_and_bond_orders": "Charges, Wiberg's bond orders (both in intrinsic atomic orbitals) and frontier levels are ωB97M-V's in SMD. Atoms are numbered by their lines in that point's own structure, and angles are in degrees.", "free_energies": "A free energy adds to each method's energy the zero-point and thermal terms of a rigid rotor and harmonic oscillator, with Grimme's free-rotor entropy for soft modes, at 1 mol/L. Each state is the lowest arrangement that was found for it, with no symmetry number or entropy of conformers, so values are for one bond. Changes of conformer and of hydrogen bonds, the moves of protons away from an intermediate's centre or within the reactants' and products' complexes, and a metal's uptake of water are all taken to be fast.", "barriers_and_rates": "The barrier is the largest rise in free energy along the path, from the separate reactants, their complex, or any intermediate that is reached before that rise's top. B3LYP-D4, with estimated thermal terms, judges which minima off the path are so reached. But where such a minimum seemed deep enough to raise the barrier, and its way in lay within about 30 kJ/mol of that top, ωB97M-V at 25 °C settles it for all methods. Every method's barrier is along the path that is lowest by ωB97M-V, which needn't be its own lowest. Rates are Eyring's, with no tunnelling or recrossing. The continuum is that of pure water at 25 °C at every temperature, which is a rough stand-in for a hot or concentrated bath, and its own entropy is counted in the energy. Bringing molecules together costs a gas's entropy here, so a barrier from the separate reactants probably grows too fast with temperature, by roughly 15 kJ/mol in 100 K, and these rates give no reliable activation energy."}, "known_errors": "These calculations missed their check against measurements, in every method. On 31 measured rates of molecules in water, ωB97M-V's barriers are 13 kJ/mol (17%) off on average, which is over a hundredfold in rate. It orders 49 of 53 clearly different pairs of molecules' rates rightly, but its differences are about as far off as the measured ones are large. Against 19 etch rates of Si, Ge and their compounds, each taken as one site's barrier, it's 27 kJ/mol (30%) off, and orders only 16 of 21 clear pairs rightly, so it doesn't predict selectivities. Its 22 activation energies are 30 kJ/mol (51%) too low on average. No molecule tested an oxidation, fluoride's attack on Si, or any bond of Si or Ge but Si–O, and nothing tested HfO₂, ZrO₂, a low-k film or any III–V compound but AlN. For metals, ωB97M-V's barriers are 15 kJ/mol (29%) too low on average for eight exchanges on dissolved Al and Ga. Against nine etch rates of metals' oxides they are 44 (54%) too low, and order only 8 of 14 clear pairs rightly. In our own tests, three new searches in place of the one, with an earlier and less thorough way of following them up, moved 102 barriers by 4 kJ/mol (6%) on average, 13 of them by over 10, and by at most 26. Converging and vibrating the structures again in a triple-zeta basis on every atom moved 21 smaller cases' barriers by 1.2 kJ/mol (1.4%) on average, and by at most 4. The forces leave out the grid's response. Adding it, on a finer grid, moved 34 structures' free energies by 0.3 kJ/mol on average (0.4% of a typical barrier), and by at most 3.", "separate_reactants": {"about": "The zero of every level is the cluster alone at 1 mol/L, and the etchant together with its waters at 1 mol/L, each in the continuum. Its metal has taken up no more water there, so the other levels include any that it then binds. The etchant's waters are arranged as in a further search, for forms with fewer hydrogen bonds, whose softer vibrations lower the free energy. ", "cluster": {"centre": "Ti6", "centre's_charge": 1.63, "centre's_neighbours": [{"atoms": "Ti6–O5", "group": "O(Ti), which leaves", "length_ang": 1.766, "bond_order": 1.11, "charge": -0.73, "hydrogen_bonds_accepted": 0}, {"atoms": "Ti6–O7", "group": "OH", "length_ang": 1.796, "bond_order": 1.04, "charge": -0.77, "hydrogen_bonds_accepted": 0, "angle_from_the_leaving_atom": 105}, {"atoms": "Ti6–F8", "group": "F", "length_ang": 1.804, "bond_order": 0.77, "charge": -0.52, "hydrogen_bonds_accepted": 0, "angle_from_the_leaving_atom": 111}, {"atoms": "Ti6–F9", "group": "F", "length_ang": 1.804, "bond_order": 0.77, "charge": -0.52, "hydrogen_bonds_accepted": 0, "angle_from_the_leaving_atom": 110}], "highest_filled_eV": -11.644, "lowest_empty_eV": 0.278}, "etchant_with_its_waters": {"molecules": "HF₂⁻ + 3 H₂O", "highest_filled_eV": -11.33, "imaginary_modes_counted_as_real_per_cm": ["52i"]}}, "mechanism": "binding first: the metal takes a new group, beside its waters or in place of one, and the bond breaks afterwards", "lowest_path_found": [{"point": "the reactants' complex", "molecules": "Ti₂H₁₀O₈F₂ + HF₂⁻", "free_energy_at_25_C_kJ_per_mol": {"ωB97M-V": -25.6, "PBE0-D3(BJ)": -11.4, "r²SCAN-D4": -36.5, "LC-ωPBE-D3(BJ)": -9.8, "ωB97M-V in C-PCM": -45.4}, "energy_without_thermal_terms_by_ωB97M-V_kJ_per_mol": -118.6, "centre": "Ti6", "centre's_charge": 1.54, "centre's_neighbours": [{"atoms": "Ti6–O5", "group": "O(Ti), which leaves", "length_ang": 1.846, "bond_order": 0.87, "charge": -0.75, "hydrogen_bonds_accepted": 0}, {"atoms": "Ti6–O7", "group": "OH", "length_ang": 1.821, "bond_order": 1.02, "charge": -0.78, "hydrogen_bonds_accepted": 0, "angle_from_the_leaving_atom": 97}, {"atoms": "Ti6–F8", "group": "F", "length_ang": 1.835, "bond_order": 0.73, "charge": -0.54, "hydrogen_bonds_accepted": 0, "angle_from_the_leaving_atom": 98}, {"atoms": "Ti6–F9", "group": "F", "length_ang": 1.877, "bond_order": 0.63, "charge": -0.59, "hydrogen_bonds_accepted": 0, "angle_from_the_leaving_atom": 159}, {"atoms": "Ti6–O13", "group": "OH₂", "length_ang": 2.237, "bond_order": 0.26, "charge": -0.74, "hydrogen_bonds_accepted": 0, "angle_from_the_leaving_atom": 82}, {"atoms": "Ti6–O14", "group": "OH₂", "length_ang": 2.204, "bond_order": 0.28, "charge": -0.73, "hydrogen_bonds_accepted": 0, "angle_from_the_leaving_atom": 86}]}, {"point": "saddle 1", "what": "Between the two ends of its descents, Ti6–F11 forms and H24 moves from F11 to F10.", "unstable_mode_per_cm": "59i", "that_mode_mostly_changes": ["Ti6–F11"], "free_energy_at_25_C_kJ_per_mol": {"ωB97M-V": -0.1, "PBE0-D3(BJ)": 15.4, "r²SCAN-D4": -10.9, "LC-ωPBE-D3(BJ)": 12.9, "ωB97M-V in C-PCM": -22.6}, "energy_without_thermal_terms_by_ωB97M-V_kJ_per_mol": -88.2, "centre": "Ti6", "centre's_charge": 1.54, "centre's_neighbours": [{"atoms": "Ti6–O5", "group": "O(Ti), which leaves", "length_ang": 1.769, "bond_order": 1.13, "charge": -0.75, "hydrogen_bonds_accepted": 0}, {"atoms": "Ti6–O7", "group": "OH", "length_ang": 1.823, "bond_order": 0.99, "charge": -0.78, "hydrogen_bonds_accepted": 0, "angle_from_the_leaving_atom": 108}, {"atoms": "Ti6–F8", "group": "F", "length_ang": 1.863, "bond_order": 0.64, "charge": -0.59, "hydrogen_bonds_accepted": 0, "angle_from_the_leaving_atom": 138}, {"atoms": "Ti6–F9", "group": "F", "length_ang": 1.847, "bond_order": 0.7, "charge": -0.56, "hydrogen_bonds_accepted": 0, "angle_from_the_leaving_atom": 99}, {"atoms": "Ti6–F11", "group": "F", "length_ang": 2.999, "bond_order": 0.05, "charge": -0.61, "hydrogen_bonds_accepted": 2, "angle_from_the_leaving_atom": 72}, {"atoms": "Ti6–O14", "group": "OH₂", "length_ang": 2.187, "bond_order": 0.3, "charge": -0.74, "hydrogen_bonds_accepted": 0, "angle_from_the_leaving_atom": 85}], "other_changing_bonds": [{"atoms": "F10–H24", "length_ang": 1.131, "bond_order": 0.42}, {"atoms": "F11–H24", "length_ang": 1.154, "bond_order": 0.4}]}, {"point": "intermediate 1", "what": "an intermediate with the bond whole, and a new group other than water on the metal", "molecules": "Ti₂H₁₁O₈F₃ + F⁻", "free_energy_at_25_C_kJ_per_mol": {"ωB97M-V": -55.3, "PBE0-D3(BJ)": -30.5, "r²SCAN-D4": -60.3, "LC-ωPBE-D3(BJ)": -39.6, "ωB97M-V in C-PCM": -75.1}, "energy_without_thermal_terms_by_ωB97M-V_kJ_per_mol": -150.4, "centre": "Ti6", "centre's_charge": 1.54, "centre's_neighbours": [{"atoms": "Ti6–O5", "group": "O(Ti), which leaves", "length_ang": 1.723, "bond_order": 1.38, "charge": -0.7, "hydrogen_bonds_accepted": 0}, {"atoms": "Ti6–O7", "group": "OH₂", "length_ang": 2.166, "bond_order": 0.31, "charge": -0.75, "hydrogen_bonds_accepted": 0, "angle_from_the_leaving_atom": 95}, {"atoms": "Ti6–F8", "group": "F", "length_ang": 1.888, "bond_order": 0.58, "charge": -0.58, "hydrogen_bonds_accepted": 1, "angle_from_the_leaving_atom": 99}, {"atoms": "Ti6–F9", "group": "F", "length_ang": 1.857, "bond_order": 0.67, "charge": -0.57, "hydrogen_bonds_accepted": 0, "angle_from_the_leaving_atom": 103}, {"atoms": "Ti6–F11", "group": "F", "length_ang": 1.844, "bond_order": 0.7, "charge": -0.56, "hydrogen_bonds_accepted": 0, "angle_from_the_leaving_atom": 101}, {"atoms": "Ti6–O12", "group": "OH₂", "length_ang": 2.475, "bond_order": 0.15, "charge": -0.75, "hydrogen_bonds_accepted": 0, "angle_from_the_leaving_atom": 175}]}, {"point": "saddle 2", "what": "Between the two ends of its descents, Ti6–F10 forms.", "unstable_mode_per_cm": "87i", "that_mode_mostly_changes": ["Ti6–F10"], "free_energy_at_25_C_kJ_per_mol": {"ωB97M-V": -22.4, "PBE0-D3(BJ)": -3.8, "r²SCAN-D4": -32.3, "LC-ωPBE-D3(BJ)": -8.6, "ωB97M-V in C-PCM": -41.0}, "energy_without_thermal_terms_by_ωB97M-V_kJ_per_mol": -116.0, "centre": "Ti6", "centre's_charge": 1.59, "centre's_neighbours": [{"atoms": "Ti6–O5", "group": "O(Ti), which leaves", "length_ang": 1.853, "bond_order": 0.81, "charge": -0.71, "hydrogen_bonds_accepted": 0}, {"atoms": "Ti6–O7", "group": "OH", "length_ang": 1.82, "bond_order": 0.99, "charge": -0.78, "hydrogen_bonds_accepted": 0, "angle_from_the_leaving_atom": 108}, {"atoms": "Ti6–F8", "group": "F", "length_ang": 1.855, "bond_order": 0.67, "charge": -0.57, "hydrogen_bonds_accepted": 0, "angle_from_the_leaving_atom": 143}, {"atoms": "Ti6–F9", "group": "F", "length_ang": 1.895, "bond_order": 0.6, "charge": -0.59, "hydrogen_bonds_accepted": 1, "angle_from_the_leaving_atom": 88}, {"atoms": "Ti6–F10", "group": "F", "length_ang": 3.129, "bond_order": 0.04, "charge": -0.7, "hydrogen_bonds_accepted": 2, "angle_from_the_leaving_atom": 72}, {"atoms": "Ti6–F11", "group": "F", "length_ang": 1.88, "bond_order": 0.63, "charge": -0.57, "hydrogen_bonds_accepted": 1, "angle_from_the_leaving_atom": 90}]}, {"point": "intermediate 2", "what": "an intermediate with the bond whole, and a new group other than water on the metal", "molecules": "Ti₂H₉O₇F₄⁻ + H₂O", "free_energy_at_25_C_kJ_per_mol": {"ωB97M-V": -84.1, "PBE0-D3(BJ)": -55.7, "r²SCAN-D4": -86.2, "LC-ωPBE-D3(BJ)": -64.4, "ωB97M-V in C-PCM": -101.4}, "energy_without_thermal_terms_by_ωB97M-V_kJ_per_mol": -175.7, "centre": "Ti6", "centre's_charge": 1.56, "centre's_neighbours": [{"atoms": "Ti6–O5", "group": "O(Ti), which leaves", "length_ang": 1.743, "bond_order": 1.27, "charge": -0.71, "hydrogen_bonds_accepted": 0}, {"atoms": "Ti6–F8", "group": "F", "length_ang": 1.916, "bond_order": 0.53, "charge": -0.59, "hydrogen_bonds_accepted": 1, "angle_from_the_leaving_atom": 98}, {"atoms": "Ti6–F9", "group": "F", "length_ang": 1.858, "bond_order": 0.67, "charge": -0.57, "hydrogen_bonds_accepted": 0, "angle_from_the_leaving_atom": 103}, {"atoms": "Ti6–F10", "group": "F", "length_ang": 1.89, "bond_order": 0.6, "charge": -0.58, "hydrogen_bonds_accepted": 1, "angle_from_the_leaving_atom": 99}, {"atoms": "Ti6–F11", "group": "F", "length_ang": 1.917, "bond_order": 0.54, "charge": -0.59, "hydrogen_bonds_accepted": 1, "angle_from_the_leaving_atom": 95}, {"atoms": "Ti6–O14", "group": "OH₂", "length_ang": 2.463, "bond_order": 0.16, "charge": -0.75, "hydrogen_bonds_accepted": 0, "angle_from_the_leaving_atom": 176}], "imaginary_modes_counted_as_real_per_cm": ["48i"]}, {"point": "saddle 3", "what": "Between the two ends of its descents, H17 moves from O4 to O14 and H24 moves from O14 to O5.", "unstable_mode_per_cm": "754i", "that_mode_mostly_changes": ["O5–H24", "O14–H24"], "free_energy_at_25_C_kJ_per_mol": {"ωB97M-V": -18.8, "PBE0-D3(BJ)": 2.5, "r²SCAN-D4": -28.7, "LC-ωPBE-D3(BJ)": -8.9, "ωB97M-V in C-PCM": -28.9}, "energy_without_thermal_terms_by_ωB97M-V_kJ_per_mol": -109.1, "centre": "Ti6", "centre's_charge": 1.56, "centre's_neighbours": [{"atoms": "Ti6–O5", "group": "O(Ti), which leaves", "length_ang": 1.737, "bond_order": 1.31, "charge": -0.75, "hydrogen_bonds_accepted": 1}, {"atoms": "Ti6–O7", "group": "OH₂", "length_ang": 2.445, "bond_order": 0.15, "charge": -0.75, "hydrogen_bonds_accepted": 0, "angle_from_the_leaving_atom": 176}, {"atoms": "Ti6–F8", "group": "F", "length_ang": 1.926, "bond_order": 0.52, "charge": -0.59, "hydrogen_bonds_accepted": 1, "angle_from_the_leaving_atom": 99}, {"atoms": "Ti6–F9", "group": "F", "length_ang": 1.872, "bond_order": 0.64, "charge": -0.6, "hydrogen_bonds_accepted": 0, "angle_from_the_leaving_atom": 101}, {"atoms": "Ti6–F10", "group": "F", "length_ang": 1.864, "bond_order": 0.66, "charge": -0.58, "hydrogen_bonds_accepted": 0, "angle_from_the_leaving_atom": 101}, {"atoms": "Ti6–F11", "group": "F", "length_ang": 1.936, "bond_order": 0.5, "charge": -0.6, "hydrogen_bonds_accepted": 1, "angle_from_the_leaving_atom": 96}], "other_changing_bonds": [{"atoms": "O4–H17", "length_ang": 1.407, "bond_order": 0.27}, {"atoms": "O5–H24", "length_ang": 1.266, "bond_order": 0.36}, {"atoms": "O14–H17", "length_ang": 1.072, "bond_order": 0.57}, {"atoms": "O14–H24", "length_ang": 1.156, "bond_order": 0.47}]}, {"point": "intermediate 3", "what": "an intermediate with the bond whole, and a new group other than water on the metal", "molecules": "Ti₂H₉O₇F₄⁻ + H₂O", "free_energy_at_25_C_kJ_per_mol": {"ωB97M-V": -58.3, "PBE0-D3(BJ)": -29.3, "r²SCAN-D4": -56.1, "LC-ωPBE-D3(BJ)": -43.9, "ωB97M-V in C-PCM": -74.8}, "energy_without_thermal_terms_by_ωB97M-V_kJ_per_mol": -158.1, "centre": "Ti6", "centre's_charge": 1.63, "centre's_neighbours": [{"atoms": "Ti6–O5", "group": "OH(Ti), which leaves", "length_ang": 2.027, "bond_order": 0.48, "charge": -0.82, "hydrogen_bonds_accepted": 0}, {"atoms": "Ti6–O7", "group": "OH", "length_ang": 1.921, "bond_order": 0.71, "charge": -0.82, "hydrogen_bonds_accepted": 1, "angle_from_the_leaving_atom": 87}, {"atoms": "Ti6–F8", "group": "F", "length_ang": 1.92, "bond_order": 0.55, "charge": -0.59, "hydrogen_bonds_accepted": 1, "angle_from_the_leaving_atom": 87}, {"atoms": "Ti6–F9", "group": "F", "length_ang": 1.855, "bond_order": 0.69, "charge": -0.56, "hydrogen_bonds_accepted": 0, "angle_from_the_leaving_atom": 87}, {"atoms": "Ti6–F10", "group": "F", "length_ang": 1.91, "bond_order": 0.56, "charge": -0.58, "hydrogen_bonds_accepted": 1, "angle_from_the_leaving_atom": 90}, {"atoms": "Ti6–F11", "group": "F", "length_ang": 1.849, "bond_order": 0.71, "charge": -0.55, "hydrogen_bonds_accepted": 0, "angle_from_the_leaving_atom": 179}], "imaginary_modes_counted_as_real_per_cm": ["21i"]}, {"point": "saddle 4", "what": "Between the two ends of its descents, Ti6–O5 breaks.", "unstable_mode_per_cm": "66i", "that_mode_mostly_changes": ["O5–Ti6"], "free_energy_at_25_C_kJ_per_mol": {"ωB97M-V": -20.4, "PBE0-D3(BJ)": -4.5, "r²SCAN-D4": -30.0, "LC-ωPBE-D3(BJ)": -4.8, "ωB97M-V in C-PCM": -37.7}, "energy_without_thermal_terms_by_ωB97M-V_kJ_per_mol": -118.9, "centre": "Ti6", "centre's_charge": 1.65, "centre's_neighbours": [{"atoms": "Ti6–O5", "group": "OH(Ti), which leaves", "length_ang": 3.054, "bond_order": 0.05, "charge": -0.81, "hydrogen_bonds_accepted": 0}, {"atoms": "Ti6–O7", "group": "OH", "length_ang": 1.834, "bond_order": 0.92, "charge": -0.79, "hydrogen_bonds_accepted": 1, "angle_from_the_leaving_atom": 73}, {"atoms": "Ti6–F8", "group": "F", "length_ang": 1.8, "bond_order": 0.81, "charge": -0.5, "hydrogen_bonds_accepted": 0, "angle_from_the_leaving_atom": 174}, {"atoms": "Ti6–F9", "group": "F", "length_ang": 1.843, "bond_order": 0.69, "charge": -0.56, "hydrogen_bonds_accepted": 0, "angle_from_the_leaving_atom": 69}, {"atoms": "Ti6–F10", "group": "F", "length_ang": 1.893, "bond_order": 0.59, "charge": -0.57, "hydrogen_bonds_accepted": 1, "angle_from_the_leaving_atom": 80}, {"atoms": "Ti6–F11", "group": "F", "length_ang": 1.871, "bond_order": 0.64, "charge": -0.56, "hydrogen_bonds_accepted": 1, "angle_from_the_leaving_atom": 91}]}, {"point": "the products' complex", "molecules": "TiH₈O₆ + TiH₃O₂F₄⁻", "free_energy_at_25_C_kJ_per_mol": {"ωB97M-V": -52.1, "PBE0-D3(BJ)": -24.2, "r²SCAN-D4": -56.9, "LC-ωPBE-D3(BJ)": -31.9, "ωB97M-V in C-PCM": -68.5}, "energy_without_thermal_terms_by_ωB97M-V_kJ_per_mol": -140.3, "centre": "Ti6", "centre's_charge": 1.61, "centre's_neighbours": [{"atoms": "Ti6–O5", "group": "OH(Ti), which leaves", "length_ang": 4.188, "bond_order": 0, "charge": -0.81, "hydrogen_bonds_accepted": 1}, {"atoms": "Ti6–O7", "group": "OH", "length_ang": 1.833, "bond_order": 0.98, "charge": -0.78, "hydrogen_bonds_accepted": 0}, {"atoms": "Ti6–F8", "group": "F", "length_ang": 1.849, "bond_order": 0.7, "charge": -0.56, "hydrogen_bonds_accepted": 0}, {"atoms": "Ti6–F9", "group": "F", "length_ang": 1.855, "bond_order": 0.68, "charge": -0.57, "hydrogen_bonds_accepted": 0}, {"atoms": "Ti6–F10", "group": "F", "length_ang": 1.902, "bond_order": 0.57, "charge": -0.58, "hydrogen_bonds_accepted": 1}, {"atoms": "Ti6–F11", "group": "F", "length_ang": 1.903, "bond_order": 0.56, "charge": -0.57, "hydrogen_bonds_accepted": 1}, {"atoms": "Ti6–O12", "group": "OH₂", "length_ang": 2.22, "bond_order": 0.27, "charge": -0.74, "hydrogen_bonds_accepted": 0}]}], "barrier": {"at_25_C_kJ_per_mol": {"ωB97M-V": 65.3, "PBE0-D3(BJ)": 58.2, "r²SCAN-D4": 57.6, "LC-ωPBE-D3(BJ)": 59.6, "ωB97M-V in C-PCM": 72.4}, "range_over_the_methods_kJ_per_mol": 14.8, "that_range_as_percent_of_ωB97M-V's_barrier": 23, "by_ωB97M-V_it_runs": "from intermediate 2 to saddle 3", "its_parts_by_ωB97M-V_kJ_per_mol": {"energy_in_a_vacuum": 65.9, "the_continuum": 0.6, "zero_point_energy": -6.5, "thermal_enthalpy": -5.5, "minus_T_times_entropy": 10.8}, "the_same_rise_by_the_structures'_B3LYP-D4_kJ_per_mol": 48.1}, "rates": [{"celsius": 25, "barrier_by_ωB97M-V_kJ_per_mol": 65.3, "log10_of_the_rate_per_second_with_1_mol_per_L_of_etchant": {"ωB97M-V": 1.4, "PBE0-D3(BJ)": 2.6, "r²SCAN-D4": 2.7, "LC-ωPBE-D3(BJ)": 2.4, "ωB97M-V in C-PCM": 0.1}}, {"celsius": 80, "barrier_by_ωB97M-V_kJ_per_mol": 67.3, "log10_of_the_rate_per_second_with_1_mol_per_L_of_etchant": {"ωB97M-V": 2.9, "PBE0-D3(BJ)": 4.0, "r²SCAN-D4": 4.1, "LC-ωPBE-D3(BJ)": 3.8, "ωB97M-V in C-PCM": 1.9}}], "another_path": {"mechanism": "binding first: the metal takes a new group, beside its waters or in place of one, and the bond breaks afterwards", "points": ["the reactants' complex", "saddle 1", "intermediate 1", "saddle 2", "intermediate 2", "saddle 3", "intermediate 3", {"point": "saddle 5", "what": "Between the two ends of its descents, H15 moves from O13 to O12 and H20 moves from O12 to O5.", "unstable_mode_per_cm": "838i", "that_mode_mostly_changes": ["O13–H15", "O5–H20", "O12–H15", "O12–H20"], "free_energy_at_25_C_kJ_per_mol": {"ωB97M-V": -21.8, "PBE0-D3(BJ)": -2.3, "r²SCAN-D4": -34.0, "LC-ωPBE-D3(BJ)": -12.5, "ωB97M-V in C-PCM": -34.7}, "energy_without_thermal_terms_by_ωB97M-V_kJ_per_mol": -112.0, "centre": "Ti6", "centre's_charge": 1.61, "centre's_neighbours": [{"atoms": "Ti6–O5", "group": "OH(Ti), which leaves", "length_ang": 2.109, "bond_order": 0.38, "charge": -0.82, "hydrogen_bonds_accepted": 1}, {"atoms": "Ti6–O7", "group": "OH", "length_ang": 1.855, "bond_order": 0.93, "charge": -0.8, "hydrogen_bonds_accepted": 0, "angle_from_the_leaving_atom": 175}, {"atoms": "Ti6–F8", "group": "F", "length_ang": 1.859, "bond_order": 0.67, "charge": -0.57, "hydrogen_bonds_accepted": 0, "angle_from_the_leaving_atom": 84}, {"atoms": "Ti6–F9", "group": "F", "length_ang": 1.917, "bond_order": 0.54, "charge": -0.58, "hydrogen_bonds_accepted": 1, "angle_from_the_leaving_atom": 82}, {"atoms": "Ti6–F10", "group": "F", "length_ang": 1.847, "bond_order": 0.71, "charge": -0.56, "hydrogen_bonds_accepted": 0, "angle_from_the_leaving_atom": 92}, {"atoms": "Ti6–F11", "group": "F", "length_ang": 1.929, "bond_order": 0.52, "charge": -0.58, "hydrogen_bonds_accepted": 1, "angle_from_the_leaving_atom": 86}], "other_changing_bonds": [{"atoms": "O5–H20", "length_ang": 1.312, "bond_order": 0.33}, {"atoms": "O12–H15", "length_ang": 1.133, "bond_order": 0.49}, {"atoms": "O12–H20", "length_ang": 1.129, "bond_order": 0.51}, {"atoms": "O13–H15", "length_ang": 1.301, "bond_order": 0.34}]}, {"point": "intermediate 4", "what": "an intermediate with the bond whole, and a new group other than water on the metal", "molecules": "Ti₂H₇O₆F₄⁻ + 2 H₂O", "free_energy_at_25_C_kJ_per_mol": {"ωB97M-V": -41.0, "PBE0-D3(BJ)": -22.6, "r²SCAN-D4": -48.8, "LC-ωPBE-D3(BJ)": -24.3, "ωB97M-V in C-PCM": -57.6}, "energy_without_thermal_terms_by_ωB97M-V_kJ_per_mol": -133.8, "centre": "Ti6", "centre's_charge": 1.61, "centre's_neighbours": [{"atoms": "Ti6–O5", "group": "OH₂(Ti), which leaves", "length_ang": 2.435, "bond_order": 0.16, "charge": -0.71, "hydrogen_bonds_accepted": 0}, {"atoms": "Ti6–O7", "group": "OH", "length_ang": 1.807, "bond_order": 1.05, "charge": -0.74, "hydrogen_bonds_accepted": 0, "angle_from_the_leaving_atom": 178}, {"atoms": "Ti6–F8", "group": "F", "length_ang": 1.887, "bond_order": 0.59, "charge": -0.57, "hydrogen_bonds_accepted": 1, "angle_from_the_leaving_atom": 79}, {"atoms": "Ti6–F9", "group": "F", "length_ang": 1.88, "bond_order": 0.61, "charge": -0.56, "hydrogen_bonds_accepted": 1, "angle_from_the_leaving_atom": 82}, {"atoms": "Ti6–F10", "group": "F", "length_ang": 1.844, "bond_order": 0.7, "charge": -0.56, "hydrogen_bonds_accepted": 0, "angle_from_the_leaving_atom": 82}, {"atoms": "Ti6–F11", "group": "F", "length_ang": 1.873, "bond_order": 0.63, "charge": -0.57, "hydrogen_bonds_accepted": 1, "angle_from_the_leaving_atom": 82}]}, {"point": "saddle 6", "what": "Between the two ends of its descents, Ti6–O5 breaks.", "unstable_mode_per_cm": "63i", "that_mode_mostly_changes": ["O5–Ti6"], "free_energy_at_25_C_kJ_per_mol": {"ωB97M-V": -20.1, "PBE0-D3(BJ)": -7.0, "r²SCAN-D4": -29.6, "LC-ωPBE-D3(BJ)": -7.6, "ωB97M-V in C-PCM": -36.8}, "energy_without_thermal_terms_by_ωB97M-V_kJ_per_mol": -112.3, "centre": "Ti6", "centre's_charge": 1.63, "centre's_neighbours": [{"atoms": "Ti6–O5", "group": "OH₂(Ti), which leaves", "length_ang": 3.215, "bond_order": 0.03, "charge": -0.73, "hydrogen_bonds_accepted": 0}, {"atoms": "Ti6–O7", "group": "OH", "length_ang": 1.781, "bond_order": 1.11, "charge": -0.76, "hydrogen_bonds_accepted": 0, "angle_from_the_leaving_atom": 70}, {"atoms": "Ti6–F8", "group": "F", "length_ang": 1.895, "bond_order": 0.58, "charge": -0.58, "hydrogen_bonds_accepted": 1, "angle_from_the_leaving_atom": 81}, {"atoms": "Ti6–F9", "group": "F", "length_ang": 1.802, "bond_order": 0.81, "charge": -0.5, "hydrogen_bonds_accepted": 0, "angle_from_the_leaving_atom": 175}, {"atoms": "Ti6–F10", "group": "F", "length_ang": 1.895, "bond_order": 0.58, "charge": -0.58, "hydrogen_bonds_accepted": 1, "angle_from_the_leaving_atom": 91}, {"atoms": "Ti6–F11", "group": "F", "length_ang": 1.874, "bond_order": 0.61, "charge": -0.56, "hydrogen_bonds_accepted": 1, "angle_from_the_leaving_atom": 69}]}, "the products' complex"], "barrier_at_25_C_kJ_per_mol": {"ωB97M-V": 65.3, "PBE0-D3(BJ)": 58.2, "r²SCAN-D4": 57.6, "LC-ωPBE-D3(BJ)": 56.9, "ωB97M-V in C-PCM": 72.4}}, "net_reaction": {"about": "That bond's reaction with the neutral reagent, between separate molecules in the continuum with no explicit water, each at 1 mol/L but for water, which is pure. Against eight measured equilibria, ωB97M-V's net reactions are 28 kJ/mol (109%) too favourable for the four in which HF replaces a borate's OH, and 6 (47%) off on average for the rest. Against the NBS tables (Wagman et al., J. Phys. Chem. Ref. Data 11, Suppl. 2, 1982), ωB97M-V in SMD hydrates a lone HF 14 kJ/mol (43%) too weakly, and a water 4 kJ/mol (16%) too strongly, which by itself makes the side with HF too high.", "smiles": "F + [OH][Ti]([OH])([OH])[O][Ti]([OH])([F])[F] >> [OH][Ti]([F])([F])[F] + [OH][Ti]([OH])([OH])[OH]", "free_energy_at_25_C_kJ_per_mol": {"ωB97M-V": -22.9, "PBE0-D3(BJ)": -19.0, "r²SCAN-D4": -23.1, "LC-ωPBE-D3(BJ)": -25.1, "CCSD(T)": -8.9, "ωB97M-V in C-PCM": -19.6}, "energy_without_thermal_terms_by_ωB97M-V_kJ_per_mol": -1.1}, "other_saddles_or_held_points": {"about": "These are the structures' own B3LYP-D4 energies, with no thermal terms, above the reactants' complex. None is on the paths above.", "list": [{"between": ["intermediate 3", "an intermediate with the bond whole, and a new group other than water on the metal"], "is_a_saddle": true, "energy_kJ_per_mol": 9.3, "changing_bonds_ang": ["O–H 1.19", "Ti–F 2.47", "F–H 1.16"]}, {"between": ["an intermediate with the bond whole, and a new group other than water on the metal", "an intermediate with the bond whole, and a new group other than water on the metal"], "is_a_saddle": true, "energy_kJ_per_mol": 12.1, "changing_bonds_ang": ["Ti–F 3.45"]}, {"between": ["intermediate 1", "an intermediate with the bond whole, and a new group other than water on the metal"], "is_a_saddle": true, "energy_kJ_per_mol": 12.3, "changing_bonds_ang": ["O–H 1.22", "F–H 1.42", "O–H 1.04", "O–H 1.20"]}, {"between": ["the products' complex", "intermediate 2"], "is_a_saddle": true, "energy_kJ_per_mol": 13.1, "changing_bonds_ang": ["O–Ti 3.19"]}, {"between": ["intermediate 3", "an intermediate with the bond whole, and a new group other than water on the metal"], "is_a_saddle": true, "energy_kJ_per_mol": 40.0, "changing_bonds_ang": ["O–H 1.40", "Ti–F 2.68", "F–H 1.02"]}]}, "starts_in_the_search": 9622, "series": ["M(OH)F₂–OM(OH)₃, in which what changes is the element M", "Ti(OH)F₂–OTi(OH)₃ with each etchant"], "structures_ang": {"the separate cluster": ["O -1.329 0.663 -0.876", "Ti 0.437 0.256 -1.045", "O 1.435 1.741 -1.261", "O 0.717 -0.913 -2.389", "O 0.864 -0.545 0.577", "Ti 0.050 -0.851 2.113", "O -1.628 -0.264 1.860", "F 0.044 -2.614 2.494", "F 0.844 0.078 3.441", "H -2.013 0.454 -1.534", "H 1.149 2.666 -1.187", "H 1.280 -0.780 -3.170", "H -1.849 0.110 0.977"], "the reactants' complex": ["O 2.654 -1.288 -1.870", "Ti 1.349 -0.234 -1.059", "O 2.314 -1.046 0.855", "O 1.906 1.417 -0.500", "O -0.110 -0.947 -0.271", "Ti -1.892 -0.819 0.195", "O -1.675 -0.967 1.998", "F -2.381 -2.542 -0.205", "F -3.663 -0.200 0.198", "F 0.783 -0.076 2.845", "F 0.566 1.967 1.842", "O 0.432 0.236 -2.639", "O -2.092 -0.312 -1.975", "O -1.525 1.351 0.320", "H 3.222 -1.847 -1.318", "H -2.729 0.388 -2.185", "H 1.516 1.759 0.335", "H -0.806 -0.729 2.393", "H 0.686 0.957 2.379", "H 0.713 0.985 -3.186", "H 3.216 -0.727 1.012", "H 1.791 -0.759 1.642", "H -1.213 -0.023 -2.348", "H -2.299 1.829 0.657", "H -0.763 1.629 0.886"], "saddle 1": ["O -1.784 0.713 1.383", "Ti 0.069 1.025 1.086", "O 2.114 1.283 0.285", "O 0.743 0.686 2.770", "O 0.280 -0.729 0.374", "Ti -0.315 -2.238 -0.332", "O -0.706 -3.392 1.025", "F -1.124 -2.809 -1.910", "F 1.303 -2.968 -0.845", "F 2.675 -0.017 -1.917", "F 0.530 -0.439 -2.577", "O 0.040 2.872 1.228", "O -0.475 1.445 -1.067", "O -2.296 -1.332 -0.140", "H -2.373 1.482 1.416", "H 2.370 2.206 0.135", "H 0.899 -0.225 3.062", "H -0.714 -3.100 1.951", "H -2.240 -0.501 0.426", "H 2.354 0.789 -0.545", "H 0.023 3.560 0.547", "H -0.147 0.739 -1.684", "H -0.147 2.283 -1.424", "H 1.626 -0.253 -2.267", "H -2.703 -1.077 -0.982"], "intermediate 1": ["O 2.885 -1.031 -1.550", "Ti 2.091 0.018 -0.256", "O 2.203 1.709 -1.009", "O 1.498 -1.818 0.853", "O 0.238 -0.220 -0.942", "Ti -1.387 0.335 -1.084", "O -2.111 -0.741 0.651", "F -1.306 1.770 0.141", "F -2.226 -1.040 -2.009", "F -0.355 -1.061 2.419", "F -1.258 1.437 -2.557", "O -3.739 1.107 -1.063", "O 3.539 0.119 0.882", "O 0.957 0.972 1.460", "H 2.523 -1.079 -2.448", "H 1.523 1.972 -1.648", "H 2.231 -2.188 1.368", "H -2.477 -1.613 0.438", "H 0.226 1.492 1.066", "H -4.359 0.377 -1.221", "H -4.001 1.474 -0.204", "H 0.757 -1.645 1.511", "H 3.500 0.275 1.838", "H 0.474 0.266 1.972", "H -1.427 -0.888 1.391"], "saddle 2": ["O -0.026 1.847 1.659", "Ti -0.132 1.267 -0.082", "O 1.812 0.412 0.091", "O 1.209 2.890 -0.802", "O -0.928 -0.299 0.245", "Ti -1.161 -1.738 1.388", "O -2.852 -1.661 2.058", "F -0.289 -3.203 2.118", "F -0.366 -0.700 2.760", "F 1.670 -2.005 0.083", "F -1.630 -2.825 -0.073", "O 0.176 0.544 -2.133", "O -1.492 2.354 -0.714", "O 0.281 -2.111 -2.074", "H -0.098 1.106 2.297", "H 2.265 0.687 0.902", "H 2.123 2.903 -0.477", "H -3.074 -1.027 2.760", "H -0.574 -2.390 -1.696", "H 0.215 -0.461 -2.182", "H 0.964 0.874 -2.593", "H 0.873 3.796 -0.713", "H 1.780 -0.640 0.108", "H 0.880 -2.137 -1.270", "H -1.626 2.518 -1.660"], "intermediate 2": ["O 0.586 1.560 -1.788", "Ti 0.962 -0.636 -1.476", "O 0.668 -0.776 -3.288", "O 0.910 -2.439 -0.983", "O 0.746 -0.075 0.374", "Ti -0.109 0.816 1.605", "O -1.303 -0.628 -1.383", "F -1.884 0.525 0.942", "F 1.263 1.464 2.676", "F -0.412 -0.594 2.826", "F -0.130 2.469 0.634", "O -0.096 -3.068 1.546", "O 2.780 -0.336 -1.558", "O -1.444 2.107 3.223", "H 0.288 2.013 -0.963", "H -0.124 -0.583 -3.811", "H 0.723 -3.105 -1.663", "H -1.743 -0.171 -2.117", "H -2.304 2.362 2.853", "H -0.072 1.775 -2.468", "H -0.206 -2.209 1.999", "H 0.254 -2.837 0.656", "H 3.318 -0.368 -0.752", "H -1.023 2.944 3.474", "H -1.648 -0.209 -0.559"], "saddle 3": ["O 0.263 1.899 -1.477", "Ti -0.873 1.877 0.384", "O 0.633 2.581 1.274", "O -1.810 1.255 2.007", "O 0.443 -0.289 0.676", "Ti 1.090 -1.451 -0.442", "O 1.890 -3.021 -2.136", "F 1.729 -0.228 -1.785", "F 2.845 -1.607 0.192", "F 0.632 -3.055 0.390", "F -0.511 -1.596 -1.521", "O -2.033 0.375 -0.727", "O -1.801 3.169 -0.066", "O -0.601 -0.723 2.801", "H -0.288 1.994 -2.270", "H -1.508 -0.397 -1.070", "H -1.230 0.125 2.613", "H -2.519 0.730 -1.488", "H 2.606 -2.651 -2.676", "H -0.016 -0.496 3.543", "H 0.724 3.543 1.337", "H -2.778 1.282 2.019", "H 0.852 1.117 -1.647", "H -0.007 -0.607 1.816", "H 2.267 -3.826 -1.746"], "intermediate 3": ["O -0.083 3.306 0.403", "Ti -0.732 1.532 0.491", "O -1.367 1.475 -1.524", "O 0.517 1.117 2.177", "O -0.692 -0.540 0.315", "Ti -0.248 -2.047 -0.965", "O -0.872 -0.905 -2.377", "F 0.466 -2.979 0.555", "F -1.930 -2.741 -0.604", "F 1.512 -1.338 -1.187", "F 0.153 -3.447 -2.106", "O 1.672 -1.269 2.286", "O -2.187 1.703 1.249", "O 1.463 1.246 -0.687", "H -0.640 4.003 0.780", "H -2.303 1.686 -1.669", "H 0.948 0.210 2.218", "H -1.208 0.551 -1.929", "H 1.218 1.768 2.335", "H 1.229 -1.918 1.692", "H -0.373 -0.886 -3.209", "H 1.571 0.300 -0.937", "H -1.219 -0.898 1.047", "H 1.642 -1.665 3.170", "H 1.464 1.735 -1.523"], "saddle 4": ["O 1.452 -1.645 0.471", "Ti -0.102 -1.754 -0.613", "O 1.508 -1.209 -2.154", "O -0.390 -3.213 -1.701", "O -0.759 -0.121 -1.111", "Ti 1.021 2.194 -0.219", "O 1.058 0.952 1.130", "F 2.195 3.497 0.187", "F 0.236 2.564 -1.845", "F 2.286 1.171 -1.187", "F -0.436 3.043 0.590", "O -2.591 1.243 0.446", "O -1.261 -2.157 0.731", "O -1.161 -0.002 2.473", "H 1.401 -2.088 1.332", "H 1.154 -1.088 -3.049", "H 1.875 -0.331 -1.898", "H 1.354 0.024 0.924", "H -0.337 0.413 2.118", "H -1.489 0.308 -0.597", "H -2.303 0.795 1.272", "H -0.221 -3.228 -2.655", "H -1.322 -1.518 1.481", "H -1.131 0.104 3.435", "H -2.037 2.046 0.437"], "the products' complex": ["O 0.713 -1.723 0.494", "Ti 1.800 -0.275 0.274", "O 2.933 -0.517 1.730", "O 2.995 1.805 -0.265", "O 0.677 1.042 1.081", "Ti -3.119 -0.313 -0.057", "O -4.146 -0.923 -1.448", "F -4.194 1.158 0.256", "F -3.908 -1.244 1.339", "F -1.856 -1.717 -0.291", "F -1.939 0.812 -1.040", "O -1.801 0.360 1.598", "O 2.968 -0.883 -1.057", "O 0.620 0.413 -1.558", "H -0.226 -1.723 0.195", "H 3.802 -0.926 1.599", "H 3.930 1.634 -0.463", "H -3.931 -1.742 -1.922", "H -1.775 -0.241 2.357", "H 0.646 1.952 0.752", "H -0.844 0.609 1.397", "H 3.312 -0.323 -1.768", "H 3.008 2.415 0.490", "H 0.676 -0.202 -2.305", "H -0.343 0.554 -1.387"], "saddle 5": ["O -1.344 1.653 1.944", "Ti -1.520 -0.099 1.274", "O -2.557 -0.876 2.298", "O -0.931 -1.832 0.058", "O 0.281 0.864 -0.265", "Ti 2.219 0.267 -0.844", "O 3.921 -0.364 -1.230", "F 2.704 1.988 -0.334", "F 1.302 -1.378 -1.201", "F 1.920 0.799 -2.588", "F 2.436 -0.328 0.978", "O -1.339 1.057 -2.063", "O -2.745 0.338 -0.242", "O 0.259 -0.721 2.294", "H -2.116 0.693 -1.323", "H 1.120 -0.581 1.811", "H -1.600 -2.092 -0.594", "H -1.823 1.887 2.753", "H -0.091 -1.693 -0.454", "H -0.494 0.999 -1.316", "H 4.477 -0.767 -0.544", "H 0.260 -1.642 2.597", "H 0.333 1.746 0.135", "H -1.198 0.357 -2.721", "H -3.475 -0.273 -0.421"], "intermediate 4": ["O -1.820 -0.006 -0.330", "Ti -0.790 0.282 -1.840", "O 0.015 1.904 -2.051", "O 0.083 -1.227 -2.500", "O 0.951 0.046 -0.249", "Ti 1.202 1.517 1.675", "O 1.360 2.655 3.069", "F 1.117 2.772 0.268", "F -0.675 1.434 1.653", "F 2.990 1.263 1.301", "F 1.191 -0.115 2.593", "O 0.808 -2.292 0.939", "O -2.080 0.436 -3.133", "O -1.892 -2.595 0.565", "H -1.518 0.475 0.473", "H 0.474 2.310 -1.282", "H -0.254 -1.624 -3.318", "H -2.101 -3.185 -0.174", "H -0.155 -2.506 0.858", "H 1.791 0.095 -0.735", "H -2.767 -0.231 -3.289", "H 0.898 -1.828 1.792", "H 0.916 -0.894 0.121", "H -1.951 -1.681 0.190", "H 2.207 2.994 3.403"], "saddle 6": ["O -2.099 -0.536 -0.621", "Ti -1.321 1.086 -1.226", "O -2.925 1.897 -1.648", "O -0.711 2.302 -0.014", "O 0.423 -0.073 -0.758", "Ti 0.491 -0.561 2.418", "O -1.093 -1.033 1.757", "F 0.058 1.285 2.401", "F 0.413 -0.710 4.212", "F 1.207 -2.296 2.160", "F 2.164 0.020 1.806", "O 2.869 1.051 -0.586", "O -0.608 1.250 -2.944", "O 0.868 -2.720 -0.543", "H -3.068 -0.579 -0.641", "H -3.546 1.552 -2.309", "H -0.406 2.003 0.873", "H 0.998 -2.735 0.429", "H 2.806 0.817 0.363", "H 0.533 -1.059 -0.769", "H 0.242 0.808 -3.093", "H 2.813 2.019 -0.613", "H 1.319 0.345 -0.811", "H 0.075 -3.258 -0.696", "H -1.503 -0.874 0.852"]}, "run_times": ["search by a learned potential (OrbMol-v2) plus a model of solvation (25 atoms): 571 s on 32 vCPUs (Intel Xeon).", "convergence of saddles, with the descents to their ends, by B3LYP-D4 in C-PCM water, in PySCF, 23 runs (25 atoms): 407 to 2,222 s each on 16 vCPUs (AMD EPYC, Intel Xeon).", "relaxation of the lowest candidates by B3LYP-D4 in C-PCM water, in PySCF, 13 runs (25 atoms): 181 to 881 s each on 16 vCPUs (AMD EPYC, Intel Xeon).", "search by a learned potential (OrbMol-v2) plus a model of solvation, 5 runs (12 to 25 atoms): 127 to 2,780 s each on 16 vCPUs (AMD EPYC).", "vibrations by B3LYP-D4 in C-PCM water, in PySCF, 15 runs (25 atoms): 690 to 1,692 s each on 32 vCPUs (AMD EPYC, Intel Xeon).", "def2-TZVPD single points in PySCF, in four functionals in SMD water, and in ωB97M-V also in C-PCM and a vacuum, 26 runs (25 atoms): 644 to 1,672 s each on 8 vCPUs (AMD EPYC, Intel Xeon).", "relaxation of the lowest candidates by B3LYP-D4 in C-PCM water, in PySCF (13 atoms): 466 s on 8 vCPUs (AMD EPYC).", "vibrations by B3LYP-D4 in C-PCM water, in PySCF (13 atoms): 248 s on 16 vCPUs (AMD EPYC).", "relaxation of the lowest candidates by B3LYP-D4 in C-PCM water, in PySCF, 7 runs (2 to 12 atoms): 12 to 163 s each on 4 vCPUs (AMD EPYC, Intel Xeon).", "vibrations by B3LYP-D4 in C-PCM water, in PySCF, 6 runs (2 to 12 atoms): 7 to 189 s each on 4 vCPUs (AMD EPYC, Intel Xeon).", "def2-TZVPD single points in PySCF, in four functionals in SMD water, and in ωB97M-V also in C-PCM and a vacuum, 6 runs (2 to 13 atoms): 11 to 519 s each on 4 vCPUs (AMD EPYC, Intel Xeon).", "search by a learned potential (OrbMol-v2) plus a model of solvation, 3 runs (2 to 9 atoms): 11 to 205 s each on 4 vCPUs (AMD EPYC, Intel Xeon)."]}